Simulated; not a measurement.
{"formula": "Sr2CaMoN4", "space_group": "Pmn2_1", "property": "electric field gradients and quadrupole couplings", "method": {"name": "r²SCAN", "program": "dft", "known_error": "In our tests on 74 crystals, 83 quadrupole couplings of various elements lay typically 10% from the measured ones, and within 25% four times in five, though small ones can be far off."}, "notes": ["The gradients are for atoms at rest. Vzz is the tensor's principal value of largest size. A coupling is the size of eQVzz/h, for the isotope's tabulated quadrupole moment Q (Stone, IAEA, INDC(NDS)-0833, 2021). A site's number counts its element's sites in the structure's order.", "The remaining notes are on the crystal's structure and ground state.", "The gap in r²SCAN is typically 20 to 30% too narrow, by our tests."], "values": {"sites": {"Sr": {"Vzz_1e21_V_per_m2": -4.69, "asymmetry": 0.16, "isotope": "87Sr", "quadrupole_coupling_size_MHz": 34.6, "highest_NQR_line_MHz": 5.75}, "Ca": {"Vzz_1e21_V_per_m2": 1.66, "asymmetry": 0.23, "isotope": "43Ca", "quadrupole_coupling_size_MHz": 1.63, "highest_NQR_line_MHz": 0.348}, "Mo": {"Vzz_1e21_V_per_m2": 8.58, "asymmetry": 0.34, "isotope": "95Mo", "quadrupole_coupling_size_MHz": 4.57, "highest_NQR_line_MHz": 1.34}, "N1": {"Vzz_1e21_V_per_m2": 1.32, "asymmetry": 0.05, "Vzz_axis": "at 86° to its shortest bond (to Mo)", "isotope": "14N", "quadrupole_coupling_size_MHz": 0.653, "highest_NQR_line_MHz": 0.497}, "N2": {"Vzz_1e21_V_per_m2": 0.44, "asymmetry": 0.75, "Vzz_axis": "at 46° to its shortest bond (to Mo)", "isotope": "14N", "quadrupole_coupling_size_MHz": 0.216, "highest_NQR_line_MHz": 0.203}, "N3": {"Vzz_1e21_V_per_m2": 1.18, "asymmetry": 0.63, "Vzz_axis": "at 61° to its shortest bond (to Mo)", "isotope": "14N", "quadrupole_coupling_size_MHz": 0.584, "highest_NQR_line_MHz": 0.53}}}, "structure": {"cell": {"a": 7.679, "b": 6.891, "c": 5.567}, "sites": [["Sr", "4b", 0.2437, 0.1753, 0], ["Ca", "2a", 0, 0.3581, 0.4923], ["Mo", "2a", 0, 0.6703, 0.9641], ["N", "2a", 0, 0.411, 0.0662], ["N", "2a", 0, 0.6623, 0.6357], ["N", "4b", 0.2098, 0.8035, 0.0379]], "relaxed_in": "r²SCAN", "starting_structure": "a calculated one from the Alexandria database"}, "ground_state": {"method": "r²SCAN", "program": "dft", "energy_above_hull_meV_per_atom": 67, "magnetic_order": "none"}, "notes_on_the_results": {"notes": ["By Löwdin's projections, N1's p orbital along the axis of Vzz holds 1.39 electrons, and the two across it 1.40 each on average; N2's p orbital along the axis of Vzz holds 1.36 electrons, and the two across it 1.38 each on average; N3's p orbital along the axis of Vzz holds 1.38 electrons, and the two across it 1.41 each on average. These counts move charge from anions to cations, so they compare only between sites with like neighbours, and to about 0.03 electron. In our tests an imbalance of under 0.2 electron followed the gradient poorly."]}, "run_times": {"this_property": ["r²SCAN single point with electric field gradients (16 atoms, 144 k-points): 33 s on 4 vCPUs (AMD EPYC).", "r²SCAN single point (16 atoms, 144 k-points): 44 s on 4 vCPUs (AMD EPYC).", "Together these used 5.1 vCPU-minutes."]}}